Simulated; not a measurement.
{"formula": "NaIn(AsO4)F", "space_group": "C2/c", "property": "refractive index and optical absorption", "method": {"name": "r²SCAN by independent particles, moved to HSE06's gap, without excitons, local fields, phonons or spin–orbit coupling", "program": "dft", "known_error": "In our tests on 54 crystals with direct gaps over 1.2 eV, it missed the refractive index measured below the gap by 3% on average, while Abbe numbers were about a quarter too high, and absorption near the edge was often only half the measured."}, "notes": ["The remaining notes are on the crystal's structure and ground state.", "The gap in r²SCAN is typically 20 to 30% too narrow, by our tests."], "values": {"refractive_index_at_long_wavelengths": 1.67, "electronic_permittivity": 2.78, "refractive_index_at_589_nm": 1.69, "refractive_index_at_589_nm_by_polarisation": {"along c": 1.67, "perpendicular to the bc plane": 1.69, "along b": 1.7}, "birefringence_at_long_wavelengths": 0.026, "birefringence_at_589_nm": 0.028, "abbe_number": 48, "onset_of_direct_absorption_at_1_per_μm_eV": 5.41, "onset_above_band_gap_eV": 0.71, "onset_of_direct_absorption_at_10_per_μm_eV": 5.91, "direct_absorption_at_589_nm_per_μm": 0, "efficiency_of_an_ideal_solar_cell_0.5_μm_thick_by_direct_absorption_percent": 0.0}, "structure": {"cell": {"a": 6.9, "b": 8.952, "c": 7.708, "beta": 115.66}, "sites": [["Na", "4e", 0, 0.3414, 0.25], ["In", "4a", 0, 0, 0], ["As", "4e", 0, 0.6859, 0.25], ["O", "8f", 0.1203, 0.2078, 0.6427], ["O", "8f", 0.1776, 0.4302, 0.9157], ["F", "4e", 0, 0.0952, 0.25]], "relaxed_in": "r²SCAN", "starting_structure": "a calculated one from the Open Quantum Materials Database"}, "ground_state": {"method": "r²SCAN", "program": "dft", "energy_above_hull_meV_per_atom": 0, "magnetic_order": "none"}, "notes_on_the_results": {"notes": ["Every transition is moved up by 1.19 eV, which makes the least direct gap 4.73 eV, as in HSE06. The band gap in HSE06 is 4.70 eV, and without phonons nothing is absorbed between the two.", "The transition across r²SCAN's least direct gap, at Γ, is forbidden or nearly so: its Kane energy 2|p|²/m is under 0.01 eV. The first transition at that point whose mean Kane energy is 1 eV or more lies 0.68 eV higher.", "Direct absorption that is under 1 per μm, but can still matter in a thick piece, begins at the least direct gap of 4.73 eV.", "Some polarisation reaches 1 per μm at 5.23 eV, and at 5.68 eV all of them do, a spread of 0.46 eV. The first polarisation lies at 45° from c and the last at 14° from a, 84° apart.", "Up to 12 eV, the mean ε₂, smoothed by 0.1 eV, has a peak of 1.9 at 8.4 eV.", "The onsets share the error of HSE06's gap. In our tests on crystals other than halides to which it gave 4 to 6 eV, HSE06 missed 14 measured band gaps by 0.4 eV on average, nearly always too narrow, and 28 edges of absorption by as much, either way."]}, "run_times": {"this_property": ["HSE06 single point with band energies (16 atoms, 30 k-points, bands at 5 k-points): 17 s on 16 vCPUs (AMD EPYC).", "r²SCAN single point with independent-particle optics (16 atoms, 100 k-points, 115 bands, k·p interpolation between the k-points): 56 s on 4 vCPUs (AMD EPYC).", "r²SCAN single point with independent-particle optics (16 atoms, 100 k-points, 1 k-point for the optics, 28 empty bands): 15 s on 4 vCPUs (AMD EPYC).", "Together these used 9.3 vCPU-minutes."]}}